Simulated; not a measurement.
{"formula": "Ag2HgGeS4", "space_group": "Pc", "property": "relaxed structure and formation energy", "method": {"name": "r²SCAN", "program": "dft", "known_error": "On compounds other than oxides and halides in our tests, it missed measured formation enthalpies by 0.06 eV per atom and volumes by 1.6% on average. Its competing phases and elements may have used one too. Put on one zero, their energies agreed within 0.13 meV per atom in nine of ten, but about one magnetic run in fifty ended in another state."}, "notes": ["A learned potential took the relaxation's first steps, and DFT finished it. No distortion of lower symmetry was looked for, except any that an order of spins or orbitals brings, so the crystal may be unstable against one.", "The values with spin–orbit coupling rest on a further run, with no atom moved. All the others leave it out.", "The hull is built from a list of measured and predicted phases of these elements, in the same method. Most of those were relaxed by a learned potential and then loosely by DFT, which in a few left the potential's cell as it was.", "In our tests the cohesive energies of 22 transition metals missed by 0.4 eV per atom on average, and a compound carries its elements' errors in proportion.", "A label such as Ag1 counts that element's sites, in the structure's order.", "Our list of phases has no other structure of this formula, so none was compared.", "The relaxed crystal is itself among the listed phases, one from the Materials Project.", "r²SCAN puts Cu's and Ag's filled d levels too high, so such a compound's gap is typically 0.6 to 1.1 eV too narrow, and can close."], "values": {"formation_energy_eV_per_atom": -0.299, "energy_above_hull_meV_per_atom": 0, "cohesive_energy_eV_per_atom": 3.04, "band_gap_eV": 0.87, "gap_is_direct": true, "least_direct_gap_eV": 0.87, "density_g_per_cm3": 5.53, "volume_Å3_per_atom": 23.17, "magnetic_order": "none", "formation_energy_with_spin_orbit_eV_per_atom": -0.301, "band_gap_with_spin_orbit_eV": 0.85, "least_direct_gap_with_spin_orbit_eV": 0.85, "dimensions_of_bonding": 3, "is_polar": true, "nearest_neighbours_Å": {"Ge–S": 2.22, "Ag–S": 2.51, "Hg–S": 2.54}, "neighbours": {"Ag1": "4 S at 2.55 to 2.59 Å [AgS₄ tetrahedron, angles 106 to 114°]", "Ag2": "4 S (1 at 2.51, 2 at 2.55 and 1 at 2.57 Å) [AgS₄ tetrahedron, angles 103 to 117°]", "Hg": "4 S at 2.54 to 2.61 Å [HgS₄ tetrahedron, angles 102 to 116°]", "Ge": "4 S (1 at 2.22, 1 at 2.23 and 2 at 2.24 Å) [GeS₄ tetrahedron]", "S1, S2, S3 and S4": "1 Ge at 2.22 to 2.24 Å, 2 Ag at 2.51 to 2.59 Å and 1 Hg at 2.54 to 2.61 Å"}, "shortest_distances_of_other_pairs_Å": {"Ag–Ag": 3.83, "Ag–Hg": 3.84, "Hg–Ge": 3.93, "Ag–Ge": 3.93}, "lowest_mixture_of_other_formulas": [{"formula": "Ag4HgGe2S7", "space_group": "Cc", "share_of_atoms": 0.875, "formation_energy_eV_per_atom": -0.297, "structure_is_from": "the Materials Project"}, {"formula": "HgS", "space_group": "P3_221", "share_of_atoms": 0.125, "formation_energy_eV_per_atom": -0.24, "structure_is_from": "the Materials Project"}], "energy_above_that_mixture_meV_per_atom": -9}, "measured": ["Measured on Ag2HgGeS4 (orthorhombic): density 5.629 g/cm³ (calculated from X-ray cell).", "Measured on Ag2HgGeS4 (orthorhombic): density 5.629 g/cm³ (X-ray density)."], "structure": {"cell": {"a": 6.661, "b": 6.928, "c": 10.405, "beta": 129.46}, "sites": [["Ag", "2a", 0, 0.1512, 0], ["Ag", "2a", 0.2283, 0.317, 0.7537], ["Hg", "2a", 0.7211, 0.3116, 0.2383], ["Ge", "2a", 0.491, 0.1822, 0.4975], ["S", "2a", 0.1596, 0.1835, 0.5001], ["S", "2a", 0.3676, 0.3322, 0.267], ["S", "2a", 0.6081, 0.1179, 0.9922], ["S", "2a", 0.8278, 0.3295, 0.7285]], "relaxed_in": "r²SCAN", "before_relaxation": {"source": "a calculated one from the Materials Project", "space_group": "Pc", "cell": {"a": 6.712, "b": 7.021, "c": 10.551, "beta": 129.39}, "sites": [["Ag", "2a", 0, 0.1527, 0], ["Ag", "2a", 0.2362, 0.3118, 0.7546], ["Hg", "2a", 0.728, 0.3112, 0.2448], ["Ge", "2a", 0.4976, 0.1823, 0.5003], ["S", "2a", 0.1641, 0.1785, 0.5031], ["S", "2a", 0.3697, 0.3336, 0.2698], ["S", "2a", 0.6139, 0.1185, 0.9968], ["S", "2a", 0.8342, 0.331, 0.7301]]}}, "notes_on_the_results": {"notes": ["Through its 4 S, each Ag shares corners with 4 Ag (Ag–S–Ag 98 to 110°), 4 Hg and 4 Ge. Through its 4 S, Hg shares corners with 8 Ag and 4 Ge. Through its 4 S, Ge shares corners with 8 Ag and 4 Hg.", "The formation energy is relative to fcc Ag, solid Hg, diamond Ge and orthorhombic S₈.", "No moments survive from a start with parallel spins.", "The band gap is direct, at Γ."]}, "run_times": {"relaxation_and_ground_state": ["r²SCAN single point, 4 runs (16 atoms): from 14 s (36 k-points) to 2.4 min (36 k-points, spin-polarised) on 4 vCPUs, summing to 4.3 min.", "r²SCAN relaxation (16 atoms, 54 k-points, 4 steps): 40 s on 4 vCPUs (Intel Xeon 6975P-C).", "r²SCAN single point with band energies (16 atoms, 72 k-points, bands at 127 k-points): 27 s on 16 vCPUs (AMD EPYC).", "r²SCAN single point with band energies (16 atoms, 72 k-points, bands at 5 k-points): 30 s on 4 vCPUs (AMD EPYC).", "r²SCAN+SOC single point with band energies (16 atoms, 36 k-points, bands at 11 k-points): 37 s on 16 vCPUs (AMD EPYC).", "Together these used 39 vCPU-minutes."]}}